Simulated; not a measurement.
{"formula": "Sr2Pd6CuGe", "space_group": "C2/m", "property": "electric field gradients and quadrupole couplings", "method": {"name": "r²SCAN", "program": "our DFT code", "known_error": "In our tests on 74 crystals, 83 quadrupole couplings of various elements lay typically 10% from the measured ones, and within 25% four times in five, though small ones can be far off."}, "notes": ["The gradients are for atoms at rest. Vzz is the tensor's principal value of largest size. A coupling is the size of eQVzz/h, for the isotope's tabulated quadrupole moment Q (Stone, IAEA, INDC(NDS)-0833, 2021). A site's number counts its element's sites in the structure's order."], "caution": "Some of these results are doubtful; see the notes after them.", "structure": {"cell": {"a": 11.968, "b": 5.526, "c": 8.262, "beta": 132.08}, "sites": [["Sr", "4i", 0.2604, 0, 0.7971], ["Pd", "4i", 0.2491, 0, 0.3937], ["Pd", "8j", 0.0057, 0.2462, 0.2638], ["Cu", "2a", 0, 0, 0], ["Ge", "2d", 0, 0.5, 0.5]], "relaxed_in": "r²SCAN", "starting_structure": "a calculated one from the Alexandria database"}, "values": {"sites": {"Sr": {"Vzz_1e21_V_per_m2": 0.66, "asymmetry": 0.23, "isotope": "87Sr", "quadrupole_coupling_size_MHz": 4.87, "highest_NQR_line_MHz": 0.807}, "Pd1": {"Vzz_1e21_V_per_m2": -7.68, "asymmetry": 0.76, "isotope": "105Pd", "quadrupole_coupling_size_MHz": 123, "highest_NQR_line_MHz": 33.7}, "Pd2": {"Vzz_1e21_V_per_m2": -9.6, "asymmetry": 0.44, "isotope": "105Pd", "quadrupole_coupling_size_MHz": 153, "highest_NQR_line_MHz": 44.4}, "Cu": {"Vzz_1e21_V_per_m2": -4.19, "asymmetry": 0.31, "Vzz_axis": "at 40° to its shortest bond (to Pd)", "isotope": "63Cu", "quadrupole_coupling_size_MHz": 22.3, "highest_NQR_line_MHz": 11.3}, "Ge": {"Vzz_1e21_V_per_m2": -12.2, "asymmetry": 0.03, "isotope": "73Ge", "quadrupole_coupling_size_MHz": 57.9, "highest_NQR_line_MHz": 9.65}}}, "ground_state": {"method": "r²SCAN", "program": "our DFT code", "energy_above_hull_meV_per_atom": 90, "magnetic_order": "none"}, "notes_on_the_results": {"notes": ["By Löwdin's projections, Cu's d orbitals hold 9.75 electrons, and dxy + dx²−y² − (dxz + dyz)/2 − dz² is +0.05, with z along the axis of Vzz. These counts move charge from anions to cations, so they compare only between sites with like neighbours, and to about 0.03 electron. A positive imbalance makes Vzz more positive, but uneven p orbitals, which aren't counted, often outweigh it.", "The gradient at Pd1 and Pd2 is what is left of large parts that cancel. In our repeats of gradients over 0.3 × 10²¹ V/m² that passed our other checks, our DFT code's and VASP's sizes differed by over a quarter at 3 of 36 sites of Pd and 12 of 55 of Pt.", "At Sr, Pd1, Pd2 and Ge, a coarser mesh of k-points may change the gradient by up to a quarter, or by 0.04 × 10²¹ V/m² where it is small."]}, "run_times": {"this_property": ["Our DFT code, r²SCAN single point with electric field gradients, 2 runs (10 atoms): 21 s (1,008 k-points) and 75 s (2,160 k-points) on 16 vCPUs.", "Our DFT code, r²SCAN single point (10 atoms, 486 k-points): 16 s on 16 vCPUs (AMD EPYC).", "Together these used 30 vCPU-minutes."]}}